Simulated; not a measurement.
{"formula": "C16H8Br4I3S12", "space_group": "P-1", "property": "relaxed structure and formation energy", "method": {"name": "r²SCAN+rVV10", "program": "dft", "known_error": "On molecular and organic crystals with hydrogen in our tests, none with a Hubbard U, it put 14 formation energies 0.1 eV per atom below their measured enthalpies, and made volumes 5% too small, on average. Its competing phases and elements may have used any of our builds. Put on one zero, their energies agreed within 0.13 meV per atom in nine of ten, but about one magnetic run in fifty ended in another state."}, "notes": ["The values with spin–orbit coupling rest on a further run, with no atom moved. All the others leave it out.", "The hull is built from a list of measured and predicted phases of these elements, in the same method. Most of those were relaxed by a learned potential and then loosely by DFT, which in a few left the potential's cell as it was.", "The states at the Fermi level are averaged over about 0.1 eV.", "The cohesive energy is relative to free atoms, and not to free molecules.", "An organic compound can lie far above the hull and still keep, since its bonds change only over high barriers.", "The groups are judged by their atoms' distances, and leave out bonds to metals.", "A label such as C1 counts that element's sites, in the structure's order.", "Our list of phases has no other structure of this formula, so none was compared."], "structure": {"cell": {"a": 6.713, "b": 7.363, "c": 16.051, "alpha": 95.29, "beta": 99.5, "gamma": 102.72}, "sites": [["C", "2i", 0.0815, 0.4999, 0.121], ["C", "2i", 0.0867, 0.5522, 0.3079], ["C", "2i", 0.1176, 0.6063, 0.8562], ["C", "2i", 0.267, 0.0958, 0.3388], ["C", "2i", 0.2727, 0.5454, 0.2856], ["C", "2i", 0.3632, 0.6939, 0.4436], ["C", "2i", 0.451, 0.0908, 0.3171], ["C", "2i", 0.4631, 0.7716, 0.5244], ["H", "2i", 0.0922, 0.4436, 0.0569], ["H", "2i", 0.0918, 0.6505, 0.1239], ["H", "2i", 0.1229, 0.7555, 0.8579], ["H", "2i", 0.2526, 0.5895, 0.9005], ["S", "2i", 0.0945, 0.6498, 0.4121], ["S", "2i", 0.1617, 0.5166, 0.7535], ["S", "2i", 0.2672, 0.1819, 0.4435], ["S", "2i", 0.3127, 0.4623, 0.1864], ["S", "2i", 0.3285, 0.8311, 0.6028], ["S", "2i", 0.4949, 0.6361, 0.3644], ["I", "1a", 0, 0, 0], ["I", "2i", 0.3733, 0.2332, 0.9589], ["Br", "2i", 0.0089, 0.0093, 0.2668], ["Br", "2i", 0.4873, 0.9945, 0.2102]], "relaxed_in": "r²SCAN+rVV10", "before_relaxation": {"source": "a measured one from the Crystallography Open Database", "space_group": "P-1", "cell": {"a": 6.78, "b": 7.511, "c": 16.117, "alpha": 95.61, "beta": 99.74, "gamma": 103.1}, "sites": [["C", "2i", 0.0856, 0.5015, 0.1225], ["C", "2i", 0.0935, 0.5536, 0.3086], ["C", "2i", 0.1125, 0.602, 0.8556], ["C", "2i", 0.263, 0.0931, 0.3385], ["C", "2i", 0.2754, 0.5481, 0.2861], ["C", "2i", 0.3688, 0.6958, 0.4438], ["C", "2i", 0.4428, 0.0904, 0.3172], ["C", "2i", 0.4686, 0.774, 0.5245], ["H", "2i", 0.087, 0.45, 0.064], ["H", "2i", 0.089, 0.618, 0.123], ["H", "2i", 0.104, 0.744, 0.854], ["H", "2i", 0.244, 0.601, 0.893], ["S", "2i", 0.1025, 0.6485, 0.4131], ["S", "2i", 0.1546, 0.518, 0.7529], ["S", "2i", 0.2628, 0.1765, 0.4433], ["S", "2i", 0.3152, 0.4666, 0.1869], ["S", "2i", 0.3367, 0.8304, 0.6028], ["S", "2i", 0.4987, 0.64, 0.365], ["I", "1a", 0, 0, 0], ["I", "2i", 0.3689, 0.2297, 0.96], ["Br", "2i", 0.0053, 0.0042, 0.2662], ["Br", "2i", 0.4793, 0.9988, 0.2101]]}}, "values": {"formation_energy_eV_per_atom": 0.164, "energy_above_hull_meV_per_atom": 249, "cohesive_energy_eV_per_atom": 4.24, "band_gap_eV": 0.0, "states_at_fermi_level_per_eV_per_atom": 0.12, "unenhanced_sommerfeld_coefficient_mJ_per_K2_per_mol_of_atoms": 0.29, "density_g_per_cm3": 2.82, "volume_Å3_per_atom": 17.59, "magnetic_order": "none", "formation_energy_with_spin_orbit_eV_per_atom": 0.166, "band_gap_with_spin_orbit_eV": 0.0, "states_at_fermi_level_with_spin_orbit_per_eV_per_atom": 0.12, "covalent_groups_of_non_metals_per_formula_unit": {"C8H4Br2S6": 2, "I3": 1}, "dimensions_of_bonding": 0, "is_polar": false, "nearest_neighbours_Å": {"C–H": 1.09, "C–C": 1.34, "C–S": 1.73, "C–Br": 1.86, "I–I": 2.92}, "neighbours": {"C1 and C3": "2 H at 1.09 Å (109° apart), 1 C at 1.51 Å and 1 S at 1.81 Å (C–C–S 113 to 114°)", "C2, C5, C6 and C8": "1 C at 1.36 to 1.37 Å and 2 S at 1.73 to 1.75 Å", "C4 and C7": "1 C at 1.34 Å, 1 S at 1.74 Å and 1 Br at 1.86 to 1.87 Å", "H1, H2, H3 and H4": "1 C at 1.09 Å", "S1, S2, S3, S4, S5 and S6": "2 C at 1.73 to 1.81 Å (95 to 103° apart)", "I1": "2 I at 2.92 Å (180° apart)", "I2": "1 I at 2.92 Å", "Br1 and Br2": "1 C at 1.86 to 1.87 Å"}, "lowest_mixture_of_other_formulas": [{"formula": "C", "share_of_atoms": 0.372}, {"formula": "H3SBr", "space_group": "R3m", "share_of_atoms": 0.291, "formation_energy_eV_per_atom": -0.253, "structure_is_from": "OQMD"}, {"formula": "S", "share_of_atoms": 0.221}, {"formula": "I3Br", "space_group": "Pmmn", "share_of_atoms": 0.093, "formation_energy_eV_per_atom": -0.052, "structure_is_by_analogy": true}, {"formula": "HBr", "space_group": "Cmc2_1", "share_of_atoms": 0.023, "formation_energy_eV_per_atom": -0.264, "structure_is_from": "the Materials Project"}], "energy_above_that_mixture_meV_per_atom": 249}, "measured": ["Measured at an unlisted temperature: a = 6.780 Å, b = 7.511 Å, c = 16.117 Å, α = 95.61°, β = 99.74° and γ = 103.10° (J. Mater. Chem., 2001; COD 7204069). The relaxed volume is 3.0% smaller. In the measured cell, the relaxed fractional coordinates put every atom but H within 0.07 Å of its measured place, and every H within 0.24 Å. A measured place of H is often rough, above all where it was found with X-rays, which hardly see H and put it too near the atom that it is bonded to.", "Measured: volume 18.14 Å³/atom (293 K, diffraction)."], "notes_on_the_results": {"notes": ["DFT reaches this structure both by itself and after a learned potential has taken the relaxation's first steps. No distortion of lower symmetry was looked for, except any that an order of spins or orbitals brings, so the crystal may be unstable against one.", "The strongest bonds, judged by their lengths, form separate C₈H₄S₆Br₂ and I₃ groups, and the shortest contact between those is H–H at 2.35 Å. That joins two of one kind of part, and not parts of different kinds. Between atoms other than H it is I–Br at 3.43 Å.", "The formation energy is relative to graphite, H₂ molecules, orthorhombic S₈, solid I₂ and solid Br₂.", "No moments survive from a start with parallel spins.", "Its Fermi level lies about 0.2 eV below a gap of about 1.0 eV, with 1 hole between them for every 43 atoms."]}, "run_times": {"relaxation_and_ground_state": ["The learned potential PET-MAD, first guess at the structure, which DFT may not use (43 atoms): 22 s on 4 vCPUs (AMD EPYC).", "r²SCAN+rVV10 single point, 5 runs (43 atoms): from 26 s (50 k-points, light settings) to 4.4 min (140 k-points, spin-polarised) on 16 vCPUs (Intel Xeon), summing to 7.2 min.", "r²SCAN+rVV10 relaxation, 3 runs (43 atoms): from 42 s (24 k-points, 9 steps) to 1.9 min (50 k-points, 10 steps) on 16 vCPUs (Intel Xeon), summing to 4.0 min.", "r²SCAN+rVV10 single point with band energies (43 atoms, 60 k-points, bands at 190 k-points): 2.2 min on 16 vCPUs (Intel Xeon).", "r²SCAN+rVV10 single point with density of states (43 atoms, 30 k-points, 240-point k-mesh for the density of states): 57 s on 16 vCPUs (Intel Xeon).", "r²SCAN+rVV10+SOC single point with density of states (43 atoms, 30 k-points, 240-point k-mesh for the density of states): 2.3 min on 16 vCPUs (Intel Xeon).", "Together these used 4.5 vCPU-hours."]}}